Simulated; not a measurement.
{"formula": "KMgP3O9", "space_group": "P-6c2", "property": "point defect", "of": {"defect": "Ba on K's site"}, "method": {"name": "HSE06 supercell at one k-point, with the atoms held where r²SCAN left them after a search in PBEsol, and corrected for its size", "program": "VASP 6.6.1, with our DFT code for the band gap and the permittivities, and pydefect 0.10.1 for the correction"}, "notes": ["Charges from +1 to −1 were calculated, in a supercell of 84 atoms whose images lie 9.8 Å apart. There, at one mean-value k-point, away from Γ, VASP relaxed eleven defect structures with PBEsol, and then, with r²SCAN, the best at each charge that the defect held. A relaxation stops, often at its first step in the second functional, once it is predicted to gain under 4 meV more in the first or 8 meV in the second, and that gain is counted. One that runs out of steps may have up to 50 meV left. The size correction (after Kumagai and Oba) uses a static permittivity of 4.9 to 5.3 by axis.", "This Ba has its usual valence at a charge of +1, so at −1 the last electrons may be trapped on the host's atoms beside it. Only the nearest neighbours are listed, so longer bonds may be left out.", "The remaining notes are on the crystal's structure and ground state.", "A real form can lie above another if it is made at high pressure or temperature. DFT can also misrank two forms, as r²SCAN puts rutile above anatase, and hcp Co above bcc.", "The gap in r²SCAN is typically 20 to 30% too narrow, by our tests."], "caution": "Some of these results are doubtful; see the notes after them.", "values": {"host_band_gap_eV": 7.01, "stable_charges": [1, -1], "transition_levels": [{"charges": "+1/-1", "above_valence_band_eV": 5.52, "below_conduction_band_eV": 1.5}]}, "structure": {"cell": {"a": 6.623, "c": 9.822}, "sites": [["K", "2a", 0, 0, 0], ["Mg", "2c", "1/3", "2/3", 0], ["P", "6k", 0.4416, 0.049, 0.25], ["O", "6k", 0.4275, 0.2839, 0.25], ["O", "12l", 0.0741, 0.4115, 0.12]], "relaxed_in": "r²SCAN", "starting_structure": "a measured one from the Crystallography Open Database"}, "ground_state": {"method": "r²SCAN", "program": "our DFT code", "energy_above_hull_meV_per_atom": 6, "magnetic_order": "none"}, "notes_on_the_results": {"notes": ["VASP then ran HSE06 on three of the defect's structures and on the perfect cell, with the atoms held. Those are the states that were stable in r²SCAN or might become so, and the hybrid hasn't tested any other charge. The valence-band top is the perfect cell's highest level, moved by r²SCAN's step from its k-point to the true top, and the gap of 7.0 eV is HSE06's by our DFT code.", "As the Fermi level rises through the gap, the defect's charge goes from +1 to −1. (+1/−1) lies 5.52 eV above the valence-band top and 1.50 eV below the conduction-band bottom. It takes more than one electron at once (negative U), and there the charge 0 lies 0.89 eV higher.", "Counting from the valence-band top, the study from r²SCAN's energies, in the same gap, has (+1/−1) at 5.41 eV.", "At a charge of +1, it has 6 O at 2.74 Å, where K had 6 O at 2.78 Å. At a charge of −1, it has 7 O at 2.58 to 2.97 Å, where K had 6 O at 2.78 Å, and lies 0.4 Å off the site, and one O atom has moved 1.4 Å off its site.", "HSE06 often makes so wide a gap too narrow, by a few tenths of an eV or, in the widest, by over 2 eV, so levels may lie further from one edge or both than is given, and one just inside the true gap may be missed.", "The remaining notes are on the crystal's structure and ground state.", "The crystal lies 6 meV per atom above another structure of this formula, one from our own calculations in space group R3."], "on_the_method": {"known_error": "Twenty donors' levels were 0.13 eV from measured ones on average, but the eight deeper than 0.1 eV were 0.3 off and the worst 1.2."}}, "run_times": {"this_property": ["Our DFT code, r²SCAN single point (28 atoms, 48 k-points): 18 s on 4 vCPUs (AMD EPYC).", "Our DFT code, HSE06 single point with band energies (28 atoms, 18 k-points, bands at 1 k-point): 48 s on 16 vCPUs (AMD EPYC).", "Our DFT code, r²SCAN single point with band energies (28 atoms, 75 k-points, bands at 4 k-points): 18 s on 4 vCPUs (AMD EPYC).", "Our DFT code, r²SCAN DFPT Γ-point phonons, permittivity and Born charges with their ground state (28 atoms, 48 k-points, further k-points of its own for the field's response): 70 s on 16 vCPUs (AMD EPYC).", "pydefect, finite-size charge corrections, 12 runs: 2 s each on 4 vCPUs, summing to 24 s.", "Its runs, timed or not, include those on the perfect crystal, and the semilocal search for the defect's structures."]}}